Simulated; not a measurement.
{"formula": "AgGaO2", "space_group": "Pna2_1", "property": "Seebeck coefficient against doping and temperature", "of": {"carriers": "electrons"}, "method": {"name": "Boltzmann equation at a constant relaxation time, on r²SCAN's bands with spin–orbit coupling", "program": "The DFT code and BoltzTraP2 26.3.1", "known_error": "In our tests on 18 doped crystals with gaps under 1 eV in r²SCAN, it missed 76 measured coefficients by 24 μV/K in the median, and nine in ten by under 100."}, "notes": ["BoltzTraP2 interpolated the bands from 161 k-points that symmetry leaves distinct, and misses further points near the edges by about 2 meV.", "Each mass is that of one parabolic band with as many electrons and the same conductivity or Seebeck coefficient. Those are of the electrons alone, and count the undoped crystal's own among them.", "The values without an axis are for grains of all orientations side by side.", "While one sign of carrier conducts, the coefficient depends on how the relaxation time changes with energy, and not on its length. The second set of values has scattering in proportion to the density of states, which in doped crystals missed measurements by more, nearly always falling short, and sometimes had the wrong sign.", "The highest power factor is sought among the dopings of 10¹⁷ to 10²¹ per cm³ that give the coefficient the carriers' own sign, and leave the Fermi level within 0.5 eV of the gap.", "Doping only moves the Fermi level in the static crystal's bands, which is crude at 10²¹ per cm³. Phonon drag and polarons are left out, and whether the crystal can be so doped or so heated isn't calculated.", "The remaining notes are on the crystal's structure and ground state.", "A real form can lie above another if it is made at high pressure or temperature. DFT can also misrank two forms, as r²SCAN puts rutile above anatase, and hcp Co above bcc.", "r²SCAN puts Cu's and Ag's filled d levels too high, so such a compound's gap is typically 0.8 to 1.5 eV too narrow, and can close."], "caution": "Some of these results are doubtful; see the notes after them.", "structure": {"cell": {"a": 5.531, "b": 7.161, "c": 5.504}, "sites": [["Ag", "4a", 0.0479, 0.1292, 0], ["Ga", "4a", 0.0624, 0.6243, 0.0035], ["O", "4a", 0.0395, 0.5814, 0.3327], ["O", "4a", 0.1173, 0.1669, 0.4267]], "relaxed_in": "r²SCAN", "starting_structure": "a measured one from the Crystallography Open Database"}, "values": {"net_doping_per_cm3": [1e+18, 1e+19, 1e+20, 1e+21], "seebeck_coefficient_microvolt_per_K": {"300 K": [-315, -138, -38, null], "600 K": [-394, -217, -75, null], "900 K": [-301, -253, -109, null]}, "seebeck_coefficient_with_scattering_by_density_of_states_microvolt_per_K": {"300 K": [-263, -97, -18, null], "600 K": [-344, -166, -40, null], "900 K": [-262, -200, -63, null]}, "seebeck_coefficient_by_axis_microvolt_per_K": {"a": {"300 K": [-316, -138, -39, null], "600 K": [-396, -218, -76, null], "900 K": [-308, -255, -110, null]}, "b": {"300 K": [-314, -137, -38, null], "600 K": [-392, -216, -74, null], "900 K": [-295, -250, -107, null]}, "c": {"300 K": [-316, -139, -39, null], "600 K": [-396, -218, -76, null], "900 K": [-302, -254, -110, null]}}, "conductivity_over_relaxation_time_1e18_per_ohm_m_s": {"300 K": [0.11, 1.1, 8.9, null], "600 K": [0.11, 1.0, 8.7, null], "900 K": [0.54, 1.1, 8.5, null]}, "conductivity_over_relaxation_time_by_axis_1e18_per_ohm_m_s": {"a": {"300 K": [0.093, 0.9, 7.6, null], "600 K": [0.097, 0.85, 7.5, null], "900 K": [0.46, 0.97, 7.3, null]}, "b": {"300 K": [0.13, 1.3, 10, null], "600 K": [0.14, 1.2, 10, null], "900 K": [0.64, 1.3, 9.8, null]}, "c": {"300 K": [0.1, 1.0, 8.6, null], "600 K": [0.11, 0.96, 8.5, null], "900 K": [0.52, 1.1, 8.3, null]}}, "undoped_seebeck_coefficient_microvolt_per_K": {"600 K": -458, "900 K": -305}, "undoped_seebeck_coefficient_with_scattering_by_density_of_states_microvolt_per_K": {"600 K": -439, "900 K": -269}, "undoped_seebeck_coefficient_by_axis_microvolt_per_K": {"a": {"600 K": -470, "900 K": -313}, "b": {"600 K": -446, "900 K": -298}, "c": {"600 K": -462, "900 K": -306}}, "undoped_conductivity_over_relaxation_time_1e18_per_ohm_m_s": {"600 K": 0.038, "900 K": 0.49}, "undoped_conductivity_over_relaxation_time_by_axis_1e18_per_ohm_m_s": {"a": {"600 K": 0.032, "900 K": 0.42}, "b": {"600 K": 0.046, "900 K": 0.58}, "c": {"600 K": 0.036, "900 K": 0.47}}, "undoped_carriers_of_each_sign_per_cm3": {"600 K": 3.6e+17, "900 K": 5e+18}, "fermi_level_above_the_conduction_band_bottom_eV": {"300 K": [-0.03, 0.06, 0.28, null], "600 K": [-0.11, 0.02, 0.27, null], "900 K": [-0.08, -0.02, 0.25, null]}, "conductivity_mass_in_electron_masses": {"300 K": [0.26, 0.27, 0.32, null], "600 K": [0.28, 0.28, 0.32, null], "900 K": [0.29, 0.3, 0.33, null]}, "seebeck_mass_in_electron_masses": {"300 K": [0.25, 0.25, 0.28, null], "600 K": [0.26, 0.26, 0.28, null], "900 K": [0.27, 0.27, 0.29, null]}, "highest_power_factor_over_relaxation_time_1e10_W_per_m_K2_s": {"300 K": 2.0, "600 K": 5.6, "900 K": 10}, "doping_at_that_power_factor_per_cm3": {"300 K": 1e+19, "600 K": 3e+19, "900 K": 7e+19}, "seebeck_coefficient_at_that_power_factor_microvolt_per_K": {"300 K": -135, "600 K": -133, "900 K": -130}, "gap_of_these_bands_eV": 0.64}, "ground_state": {"method": "r²SCAN", "program": "dft", "energy_above_hull_meV_per_atom": 89, "magnetic_order": "none"}, "notes_on_the_results": {"notes": ["The undoped crystal's own electrons and holes change the coefficient by 10 μV/K or more up to 10¹⁸ per cm³ at 600 K and up to 10¹⁹ at 900 K, and the second set's often at heavier doping and lower temperature too. Those values hang on the gap, and on giving electrons and holes the same relaxation time. r²SCAN usually makes a gap too narrow. HSE06 gives these bands a gap of 1.78 eV.", "The bands have a gap of 0.64 eV, against a gap of 0.72 eV without spin–orbit coupling.", "Within 0.3 eV of their bottom, the conduction bands have minima at Γ (one valley).", "The undoped values hang on the gap, and the coefficient above all on the assumption that electrons and holes have the same relaxation time. At 300 K the gap is too wide for the sums to give them.", "A null Seebeck coefficient at one doping is where the Fermi level would lie over 0.5 eV beyond the gap, which wasn't calculated.", "The remaining notes are on the crystal's structure and ground state.", "The crystal lies 89 meV per atom above another structure of this formula, one from the Materials Project in space group P6_3/mmc."]}, "run_times": {"this_property": ["r²SCAN+SOC single point with band energies, 3 runs (16 atoms, 96 k-points): from 37 s (bands at 29 k-points) to 78 s (bands at 127 k-points) on 16 vCPUs (AMD EPYC), summing to 2.6 min.", "BoltzTraP2, band interpolation and Boltzmann transport (16 atoms, 26 bands, 161 irreducible k-points): 10 s on 4 vCPUs (Intel Xeon).", "BoltzTraP2, band interpolation and search for valleys (16 atoms, 26 bands, 161 irreducible k-points): 3 s on 4 vCPUs (Intel Xeon).", "Together these used 42 vCPU-minutes."]}}